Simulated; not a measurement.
{"formula": "Sr2RhAg", "space_group": "P4/mmm", "property": "optical response and colour of a metal", "method": {"name": "r²SCAN", "program": "dft", "known_error": "In our tests on 21 metals, its reflectance near 633 nm missed the measured one by 4 percentage points in the median, but by 19 to 28 in copper, TiN and AuAl₂, and in an earlier test by 38 in VN."}, "notes": ["The spectrum is that of independent particles, without local fields or spin–orbit coupling. The free electrons' damping isn't calculated, but taken as 0.1 eV. The transitions between bands are smeared by 0.1 eV, and their lifetimes, which would smooth peaks and dips, are left out.", "A reflectance is a flat surface's at normal incidence, and the colour is that of its mirror reflection in daylight. They and ε are means over polarisations. The film is free-standing and has that mean ε, and the sunlight is AM1.5G. The sphere is far smaller than the wavelength, and a value for a range is a mean over photon energy.", "r²SCAN puts the filled d bands of Ag too high, so any transitions from them begin too low, in a true metal by some tenths of an eV.", "The lowest plasmon is taken as the first energy at which ε₁ rises through zero with an ε₂ under 2, or under 5 if that zero is sharp. The strongest peak of energy loss can lie far higher. Over 8 eV ε₁ often grazes zero, so the plasmon can be many eV wide, and another zero could have counted. Its energy hasn't been tested against measurement."], "values": {"unscreened_plasma_energy_of_free_electrons_eV": 3.49, "least_unscreened_plasma_energy_over_polarisations_eV": 3.41, "polarisation_of_plasmon_and_onset": "none, as they are those of the mean ε", "lowest_plasmon_eV": 8.43, "interband_onset_eV": null, "reflectance_percent": {"450 nm": 58, "550 nm": 62, "633 nm": 60, "650 nm": 59}, "permittivity_at_633_nm": {"ε1": -6.9, "ε2": 15}, "interband_ε2": {"0.5 eV": 49, "0.75 eV": 34, "1 eV": 31, "1.25 eV": 31, "1.5 eV": 22, "2 eV": 15, "3 eV": 4.7, "5 eV": 4.3}, "plasmonic_quality_−ε1/ε2_at_633_nm": 0.46, "colour_CIELAB": {"L*": 83, "a*": -2, "b*": 3, "C*": 4}, "sunlight_absorbed_by_an_opaque_piece_percent": 38, "daylight_through_a_10_nm_film_percent": 34, "width_of_hyperbolic_range_eV": 0.0, "absorption_of_a_small_sphere_in_water_um2_per_um3": {"400 to 700 nm": 33, "700 to 1350 nm": 5.6}, "mean_interband_ε2_from_800_to_2500_nm": 32}, "structure": {"cell": {"a": 3.654, "c": 7.85}, "sites": [["Sr", "2g", 0, 0, 0.2243], ["Rh", "1c", 0.5, 0.5, 0], ["Ag", "1d", 0.5, 0.5, 0.5]], "relaxed_in": "r²SCAN", "starting_structure": "a calculated one from the Alexandria database"}, "ground_state": {"method": "r²SCAN", "program": "dft", "energy_above_hull_meV_per_atom": 83, "magnetic_order": "none"}, "notes_on_the_results": {"notes": ["The free electrons' plasma energy is 3.49 eV (3.4 across c and 3.7 along c). The mean ε₁ first rises through zero at 4.12 eV, but with an ε₂ of 3.0 that is too damped to count as a plasmon. With such a loss a zero counts only if its width is under a fifth of its energy, and this one's width is 1.45 eV. The lowest zero that is sharp, or has little loss, is the plasmon at 8.43 eV.", "Up to 8 eV, the mean ε₂ of the transitions between bands has a local peak of 5.2 at 5.6 eV. It is already over 1 at 0.3 eV, the lowest energy that is looked at, so no onset is given. A clear window, in which it stays under 1 just above the plasmon, is looked for only where the plasmon lies under 5 eV.", "At 633 nm, depending on the polarisation, it reflects 58% across c and 64% along c, a contrast of 6 points.", "Between 0.5 and 5 eV, a small sphere of it in water absorbs with its most prominent peak at 3.56 eV, where its cross-section for each volume is 78 μm² per μm³ and ε is −1.9 + 3.1i for the polarisation that absorbs most. The sphere's plasmon needs ε₁ near −3.5 and a small ε₂.", "From 0.75 eV to 1.28 eV, ε₁ is negative for one polarisation and positive for another, and that is the widest of several such stretches. But to count as hyperbolic it has to be larger in size than ε₂ in both, and no such range is 0.05 eV wide. Within that stretch it comes nearest at 1.15 eV, where ε is −12 + 33i across c and 15 + 39i along c."]}, "run_times": {"this_property": ["r²SCAN single point with independent-particle optics (4 atoms, 576 k-points, 74 bands, k·p interpolation between the k-points): 59 s on 4 vCPUs (Intel Xeon)."]}}